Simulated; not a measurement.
{"material": "amorphous La₅₈Hf₄₂ oxide", "nominal_atomic_percent": {"Hf": 15.5, "La": 21.4, "O": 63.1}, "how_its_cells_were_made": "The learned potential PET-MAD-S 1.6 cooled 6 melts of about 102 atoms (starting temperature 4300 to 4500 K) at 95 to 99 K/ps, with its pressure corrected to DFT's, to 45% of their starting temperature, and then to 300 K in a few ps. VASP, in r²SCAN+rVV10 without spin, then relaxed each glass's atoms and volume at 0 K. Springs kept the hot anions from pairing. So fast a quench leaves more disorder than a real glass has, and the composition may really crystallise or unmix.", "cells": 6, "density": {"method": "The volume that VASP's r²SCAN+rVV10 gave after the learned potential's quench.", "known_error": "It was 4% from the measured density (root mean square) in 45 oxide glasses and dense films.", "g_per_cm3": 7.42}, "thermal_conductivity": {"method": "Calculated by the harmonic theory of Allen and Feldman, in r²SCAN+rVV10 without spin, by our plane-wave PAW DFT code. That relaxed each cell's atoms again at its volume, to 0.003 eV/Å, and found its force constants by perturbation theory, at 500 eV and Γ. They were interpolated to 4×4×4 wavevectors, with the long-ranged forces of the Born charges. A mode's diffusivity sums its couplings to the others by the heat flux, and we gave that sum's delta function a Gaussian's standard deviation of 0.86 to 0.91 meV, which is four spacings of the lower half of the modes. The modes have Bose–Einstein statistics, and the structure is frozen at every temperature. Anharmonicity, the long free paths of sound waves, any electrons' heat and a film's interfaces are left out.", "known_error": "It usually reads low, and it failed its check on films. For about 55 bulk oxide glasses at room temperature, it gave a median 0.8 of the measured value, and 0.65 to 1.1 for eight in ten. About a quarter of those were measured as diffusivities, which we multiplied by our own heat capacities. For 19 oxide and nitride films the median was 0.8 too, but that range was 0.5 to 1.6, and it predicted the changes between one laboratory's films no better than assuming none. In–Zn and In–Ga–Zn oxides read 0.45 to 0.75, and no oxide of Hf or Zr could be checked. Other temperatures are nearly unchecked, and the cold values can be much lower still, as Si₃N₄'s was at 100 K.", "numerical_tests": "In tests on three to fourteen oxide cells each, other k-points, a higher cutoff or HSE06 moved the value at 300 K by under 2%. Twice the atoms moved Al₂O₃'s by 2%, and SiO₂'s by −1 ± 8%. VASP's force constants, with our own sum, agreed within 3% in two cells.", "cautions": ["Some of these results are doubtful; see the notes after them."], "at_300_k_w_per_m_k": 0.742, "its_standard_error_over_the_cells": 0.01, "by_cell_at_300_k_w_per_m_k": {"1": 0.743, "2": 0.724, "3": 0.78, "4": 0.707, "5": 0.767, "6": 0.731}, "thermal_diffusivity_at_300_k_mm2_per_s": 0.332, "by_temperature_w_per_m_k": {"100 K": 0.414, "150 K": 0.548, "200 K": 0.639, "250 K": 0.701, "300 K": 0.742, "400 K": 0.792, "500 K": 0.818, "600 K": 0.833}, "notes_on_the_results": {"cautions": ["In cell 1, the Bragg reflections are near or over our limit for a glass, so there may be some crystalline order.", "In cells 1 and 5, some interpolated modes away from Γ are imaginary, and are left out.", "In cell 1, halving or doubling the Gaussian changes the value at 100 K by 17%."]}}, "minimum_thermal_conductivity": {"method": "Cahill and Pohl's formula, for comparison, with the speeds of sound from Voigt's averages of VASP's r²SCAN+rVV10 elastic constants. For those a learned potential proposed how the ions follow a strain.", "known_error": "For about 75 oxides and nitrides, the value at 300 K was a median 1.0 times the measured one, and 0.7 to 1.6 for eight in ten. Such cells' Young's moduli average about a fifth under the measured ones, so the speeds are probably a tenth low.", "longitudinal_and_transverse_speeds_km_per_s": [4.4, 2.21], "at_300_k_w_per_m_k": 0.74, "at_high_temperature_w_per_m_k": 0.8}, "thermodynamics": {"method": "Our harmonic sums over the same r²SCAN+rVV10 modes of our DFT code, at constant volume.", "known_error": "They weren't checked against measurements. They leave out anharmonicity, expansion, the glass transition and the configurational entropy.", "heat_capacity_j_per_g_k": {"100 K": 0.145, "150 K": 0.206, "200 K": 0.25, "250 K": 0.28, "300 K": 0.301, "400 K": 0.327, "500 K": 0.341, "600 K": 0.349}, "vibrational_entropy_at_300_k_j_per_k_and_mole_of_atoms": 24.1, "zero_point_energy_mev_per_atom": 56.3}, "vibrations": {"method": "Our sums over the same harmonic r²SCAN+rVV10 modes and Allen–Feldman diffusivities of our DFT code, with the cells pooled. A participation ratio is 1 where all atoms share a mode's energy equally.", "known_error": "They weren't checked against measurements. In four cells of various glasses, VASP's wavenumbers agreed within about 5 cm⁻¹ (root mean square). So small a cell describes the lowest band poorly, and overstates a localised mode's participation ratio.", "columns": ["per cent of the modes", "their mean diffusivity in mm²/s", "per cent of the conductivity at 300 K", "their mean participation ratio at Γ", "per cent of the infrared intensity at Γ, by the Born charges of every cell"], "by_wavenumber_per_cm": {"0 to 50": [3.1, 0.727, 8.2, 0.21, 0.3], "50 to 100": [11.0, 0.456, 18.3, 0.26, 1.5], "100 to 150": [12.2, 0.388, 17.0, 0.3, 3.2], "150 to 200": [10.7, 0.301, 11.3, 0.36, 6.0], "200 to 250": [9.1, 0.229, 7.0, 0.37, 9.8], "250 to 300": [8.2, 0.27, 7.1, 0.33, 20.8], "300 to 350": [8.1, 0.309, 7.6, 0.32, 21.5], "350 to 400": [7.3, 0.3, 6.3, 0.32, 12.6], "400 to 450": [6.7, 0.295, 5.2, 0.31, 6.8], "450 to 500": [6.3, 0.277, 4.3, 0.28, 5.9], "500 to 550": [5.3, 0.293, 3.4, 0.27, 4.2], "550 to 600": [4.4, 0.273, 2.4, 0.26, 3.4], "600 to 650": [2.7, 0.269, 1.3, 0.21, 1.7], "650 to 700": [2.4, 0.112, 0.4, 0.15, 1.0], "700 to 750": [1.9, 0.06, 0.2, 0.09, 0.8], "750 to 800": [0.6, 0.015, 0.0, 0.04, 0.3], "800 to 850": [0.1, 0.009, 0.0, 0.02, 0.0]}}, "dielectric_response": {"method": "Perturbation theory in r²SCAN+rVV10 by our DFT code, on a shifted 2×2×2 mesh, with the ions' part from the harmonic modes at Γ. One soft mode can dominate that part in a cell, so these are medians over every cell.", "known_error": "These weren't themselves checked against measurements. In 356 oxide cells both constants were a median 2% above those of a method in VASP, whose static constant erred by about 25% against measured oxides. That one was 1.6 to 1.8 times too high for five of nine films with much La or Zr, and only 0.4 to 0.6 of the four highest measured constants, those of Nb₂O₅, SrTa₂O₆, LaLuO₃ and a bismuth borate.", "electronic_dielectric_constant": 4.25, "static_dielectric_constant": 24.0, "mean_born_charges_e": {"Hf": 4.77, "La": 4.15, "O": -2.57}}, "run_times": ["r²SCAN+rVV10 relaxation, perturbation theory with a field and Allen–Feldman sums in our DFT code, 6 runs (100 to 103 atoms): 915 to 1,010 s each on 16 vCPUs (AMD EPYC)."]}